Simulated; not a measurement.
{"formula": "Cu3(P2O7)2", "space_group": "P-1", "property": "Bader charges", "method": {"name": "r²SCAN, with Bader's analysis of the density", "program": "our DFT code", "known_error": "In our tests on over 100 crystals, our DFT code's and VASP's mean charges of an element differed by 0.01 e in the median, and by about 0.3 e at most, in perchlorates, where our DFT code's match a calculation with all the electrons."}, "notes": ["Sites are numbered by element in the order of the structure's list, and are given only where an element's atoms differ by 0.05 e or more.", "A Bader charge is not an oxidation state: in a salt it's usually smaller, and in an alloy it also counts how the atoms share the space.", "Our own script averages the atoms' charges, and gives any maximum of the density on a bond between two like atoms of a non-metal or metalloid to those atoms.", "The remaining notes are on the crystal's structure and ground state.", "r²SCAN can choose the wrong magnetic order, or give one to a crystal that really has none."], "caution": "The crystal's structure or ground state is in some doubt; see the notes after the results.", "structure": {"cell": {"a": 4.564, "b": 7.156, "c": 8.121, "alpha": 72.32, "beta": 76.46, "gamma": 76.07}, "sites": [["Cu", "1a", 0, 0, 0], ["Cu", "2i", 0.0241, 0.735, 0.4556], ["P", "2i", 0.3558, 0.3427, 0.7814], ["P", "2i", 0.4059, 0.7686, 0.7029], ["O", "2i", 0.1941, 0.225, 0.9483], ["O", "2i", 0.2193, 0.3899, 0.6138], ["O", "2i", 0.2432, 0.2633, 0.3376], ["O", "2i", 0.2712, 0.8441, 0.5335], ["O", "2i", 0.32, 0.5573, 0.8133], ["O", "2i", 0.2991, 0.7484, 0.2475], ["O", "2i", 0.288, 0.912, 0.8147]], "relaxed_in": "r²SCAN", "starting_structure": "a calculated one from the Alexandria database"}, "values": {"mean_charges_e": {"Cu": 1.42, "P": 3.88, "O": -1.41}, "charges_of_unlike_sites_e": {"O1": -1.42, "O2": -1.4, "O3": -1.33, "O4": -1.36, "O5": -1.58, "O6": -1.35, "O7": -1.44}, "mean_basin_volumes_Å3": {"Cu": 9.3, "P": 2.8, "O": 14.4}}, "ground_state": {"method": "r²SCAN", "program": "our DFT code", "energy_above_hull_meV_per_atom": 53, "magnetic_order": "ferromagnetic", "kind_of_order_is_decided_in_this_method": false}, "notes_on_the_results": {"notes": ["The remaining notes are on the crystal's structure and ground state.", "The magnetic order is undecided, since the lowest states are too close to rank with confidence.", "Without a U, the gap in r²SCAN of a compound with moments on an open d shell can be several times too narrow."]}, "run_times": {"this_property": ["Our DFT code, r²SCAN single point with Bader charges (21 atoms, 512 k-points, spin-polarised): 2.7 min on 16 vCPUs (AMD EPYC)."]}}